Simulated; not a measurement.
{"formula": "Ta4Ni3S16", "space_group": "C2/m", "property": "relaxed structure and formation energy", "method": {"name": "r²SCAN+rVV10", "program": "dft", "known_error": "On layered crystals in our tests, it missed measured formation enthalpies by 0.08 eV per atom and volumes by 1.9% on average. Its competing phases and elements may have used any of our builds. Put on one zero, their energies agreed within 0.13 meV per atom in nine of ten, but about one magnetic run in fifty ended in another state."}, "notes": ["The values with spin–orbit coupling rest on a further run, with no atom moved. All the others leave it out.", "The hull is built from a list of measured and predicted phases of these elements, in the same method. Most of those were relaxed by a learned potential and then loosely by DFT, which in a few left the potential's cell as it was.", "In our tests the cohesive energies of 22 transition metals missed by 0.4 eV per atom on average, and a compound carries its elements' errors in proportion.", "A label such as Ni1 counts that element's sites, in the structure's order.", "The formation energy is relative to ferromagnetic fcc Ni, bcc Ta and orthorhombic S₈.", "Our list of phases has no other structure of this formula, so none was compared."], "caution": "Some of these results are doubtful; see the notes after them.", "structure": {"cell": {"a": 19.066, "b": 3.355, "c": 15.29, "beta": 118.48}, "sites": [["Ni", "2a", 0, 0, 0], ["Ni", "4i", 0.1631, 0, 0.7079], ["Ta", "4i", 0.2822, 0, 0.4136], ["Ta", "4i", 0.4196, 0, 0.1448], ["S", "4i", 0.0151, 0, 0.2619], ["S", "4i", 0.1129, 0, 0.5363], ["S", "4i", 0.1157, 0, 0.9907], ["S", "4i", 0.1831, 0, 0.8678], ["S", "4i", 0.2403, 0, 0.2451], ["S", "4i", 0.3163, 0, 0.6019], ["S", "4i", 0.4256, 0, 0.3131], ["S", "4i", 0.4592, 0, 0.8876]], "relaxed_in": "r²SCAN+rVV10", "before_relaxation": {"source": "a guess, made by putting other elements into a known structure and scaling its cell", "space_group": "C2/m", "cell": {"a": 19.748, "b": 3.467, "c": 16.417, "beta": 120.75}, "sites": [["Ni", "2a", 0, 0, 0], ["Ni", "4i", 0.1716, 0, 0.6926], ["Ta", "4i", 0.2925, 0, 0.4183], ["Ta", "4i", 0.4168, 0, 0.1505], ["S", "4i", 0.0212, 0, 0.2684], ["S", "4i", 0.0966, 0, 0.513], ["S", "4i", 0.1243, 0, 0.9868], ["S", "4i", 0.1907, 0, 0.8688], ["S", "4i", 0.2214, 0, 0.2432], ["S", "4i", 0.3117, 0, 0.5928], ["S", "4i", 0.4247, 0, 0.3189], ["S", "4i", 0.4578, 0, 0.876]]}}, "values": {"formation_energy_eV_per_atom": -0.779, "energy_above_hull_meV_per_atom": 61, "cohesive_energy_eV_per_atom": 5.01, "band_gap_eV": 0.0, "states_at_fermi_level_per_eV_per_atom": 0.17, "unenhanced_sommerfeld_coefficient_mJ_per_K2_per_mol_of_atoms": 0.4, "density_g_per_cm3": 5.46, "volume_Å3_per_atom": 18.69, "magnetic_order": "none", "formation_energy_with_spin_orbit_eV_per_atom": -0.777, "band_gap_with_spin_orbit_eV": 0.0, "states_at_fermi_level_with_spin_orbit_per_eV_per_atom": 0.17, "dimensions_of_bonding": 2, "is_polar": false, "nearest_neighbours_Å": {"Ni–S": 2.26, "Ta–S": 2.31}, "neighbours": {"Ni1": "6 S (4 at 2.26 and 2 at 2.28 Å) [NiS₆ octahedron, angles 84 to 96°]", "Ni2": "6 S (3 at 2.29, 1 at 2.32 and 2 at 2.34 Å) and 2 Ta at 3.03 Å [NiS₆ octahedron, angles 83 to 101°]", "Ta1": "6 S (1 at 2.31, 4 at 2.44 and 1 at 2.63 Å) and 2 Ni at 3.03 Å [TaS₆ octahedron, uneven bonds, angles 83 to 98°]", "Ta2": "8 S at 2.49 to 2.58 Å", "S1": "2 Ta at 2.49 Å (85° apart) and 2 S at 2.76 Å", "S2": "1 Ni at 2.32 Å and 2 Ta at 2.44 Å", "S3 and S4": "1 Ni at 2.28 to 2.29 Å, 2 Ta at 2.50 to 2.52 Å and 1 S at 2.74 Å", "S5": "1 Ta at 2.31 Å and 2 Ni at 2.34 Å", "S6": "3 Ta (2 at 2.44 and 1 at 2.63 Å)", "S7": "2 Ni at 2.29 Å, 1 Ta at 2.52 Å and 2 S at 2.76 Å", "S8": "2 Ni at 2.26 Å (96° apart) and 1 Ta at 2.58 Å"}, "shortest_distances_of_other_pairs_Å": {"Ni–Ni": 3.35, "Ta–Ta": 3.35}, "lowest_mixture_of_other_formulas": [{"formula": "TaS3", "space_group": "P2_1/m", "share_of_atoms": 0.522, "formation_energy_eV_per_atom": -0.964, "structure_is_from": "the Materials Project"}, {"formula": "Ta2Ni3S8", "space_group": "Pbam", "share_of_atoms": 0.283, "formation_energy_eV_per_atom": -0.875, "structure_is_from": "the Materials Project"}, {"formula": "NiS2", "space_group": "Pa-3", "share_of_atoms": 0.196, "formation_energy_eV_per_atom": -0.46, "structure_is_from": "the Materials Project"}], "energy_above_that_mixture_meV_per_atom": 61}, "notes_on_the_results": {"notes": ["DFT reaches this structure both by itself and after a learned potential has taken the relaxation's first steps. No distortion of lower symmetry was looked for, except any that an order of spins or orbitals brings, so the crystal may be unstable against one.", "The states at the Fermi level are averaged over about 0.1 eV. Its bands overlap so little that this average may be what gives it most of them, so they and the Sommerfeld coefficient are only rough.", "Through its 6 S, each Ni shares edges with 2 Ni and 4 Ta. Through its 6 S, Ta1 shares edges with 2 Ni and 4 Ta. Through its 8 S, Ta2 shares faces with 2 Ta, and edges with 4 Ni.", "The strongest bonds, judged by their lengths, form layers, and the shortest contact between those is S–S at 3.33 Å.", "No lower state came from starting with parallel or opposed spins.", "It has no gap, as the valence and conduction bands overlap, by at least 0.10 eV.", "With spin–orbit coupling it has no gap, as the valence and conduction bands overlap by at least 0.08 eV. Without it there is none, as they overlap by at least 0.10 eV. The two overlaps come from different k-points, so a change in them needn't all be the coupling's.", "Its bands, in r²SCAN+rVV10, touch or overlap only slightly, and that functional can close a real gap."]}, "run_times": {"relaxation_and_ground_state": ["The learned potential PET-OMat, first guess at the structure, which DFT may not use (23 atoms): 15 s on 4 vCPUs (AMD EPYC).", "r²SCAN+rVV10 single point, 15 runs: from 7 s (23 atoms, 90 k-points, light settings) to 53 s (46 atoms, 48 k-points, spin-polarised, light settings) on 16 vCPUs (AMD EPYC), summing to 6.1 min.", "r²SCAN+rVV10 relaxation, 6 runs (23 atoms): from 16 s (45 k-points, 6 steps) to 66 s (48 k-points, spin-polarised, 14 steps) on 16 vCPUs (AMD EPYC), summing to 4.2 min.", "r²SCAN+rVV10 single point with band energies, 3 runs (23 atoms, 135 k-points): from 13 s (bands at 38 k-points) to 30 s (bands at 177 k-points) on 16 vCPUs (AMD EPYC), summing to 62 s.", "r²SCAN+rVV10 single point with density of states (23 atoms, 54 k-points, 432-point k-mesh for the density of states): 30 s on 16 vCPUs (AMD EPYC).", "r²SCAN+rVV10+SOC single point with density of states (23 atoms, 54 k-points, 432-point k-mesh for the density of states): 8.9 min on 16 vCPUs (AMD EPYC).", "r²SCAN+rVV10+SOC single point with band energies (23 atoms, 54 k-points, bands at 11 k-points): 22 s on 16 vCPUs (AMD EPYC).", "Together these used 5.6 vCPU-hours."]}}